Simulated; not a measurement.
{"formula": "Ni12PtSb3", "space_group": "P4/mmm", "property": "plasma frequency and Fermi velocity", "method": {"name": "r²SCAN", "program": "The DFT code and BoltzTraP2 26.3.1", "known_error": "In our tests on 28 metals, its plasma frequencies missed the measured ones by 13% in the median and were mostly too high, most of all in the magnets Fe and FeSn, at 1.7 and 2.6 times the measured."}, "notes": ["BoltzTraP2 interpolated the bands from 670 irreducible k-points. The sums over the Fermi surface are at 300 K, without spin–orbit coupling. The plasma frequency is Drude's, unscreened. All electrons are taken to have one mean free path λ, which isn't calculated. Correlations that make electrons heavier are left out.", "These are the figures of the magnetic order that is given, and can change much with that order.", "The remaining notes are on the crystal's structure and ground state.", "r²SCAN can give a metal moments that are too large, or that the real one lacks, and can choose the wrong order."], "caution": "The crystal's structure or ground state is in some doubt; see the notes after the results.", "structure": {"cell": {"a": 3.674, "c": 14.695}, "sites": [["Ni", "1a", 0, 0, 0], ["Ni", "1b", 0, 0, 0.5], ["Ni", "2g", 0, 0, 0.2519], ["Ni", "4i", 0, 0.5, 0.1214], ["Ni", "4i", 0, 0.5, 0.3745], ["Pt", "1c", 0.5, 0.5, 0], ["Sb", "1d", 0.5, 0.5, 0.5], ["Sb", "2h", 0.5, 0.5, 0.2448]], "relaxed_in": "r²SCAN", "starting_structure": "a calculated one from the Alexandria database"}, "values": {"plasma_frequency_eV": 2.38, "rms_fermi_velocity_1e5_m_per_s": 1.69, "resistivity_times_mean_free_path_1e-16_ohm_m2": 19.6, "lowest_plasma_frequency_eV": 1.76, "highest_plasma_frequency_eV": 2.64, "resistivity_times_mean_free_path_along_best_axis_1e-16_ohm_m2": 16.0, "resistivity_times_mean_free_path_along_worst_axis_1e-16_ohm_m2": 35.6, "spin_polarisation_of_current_percent": 3}, "ground_state": {"method": "r²SCAN", "program": "dft", "energy_above_hull_meV_per_atom": 55, "magnetic_order": "ferromagnetic", "kind_of_order_is_decided_in_this_method": false}, "notes_on_the_results": {"notes": ["The plasma frequency is 2.64 eV in the ab plane and 1.76 along c, with a root mean square of 2.38.", "The resistivity times λ is 16.0 × 10⁻¹⁶ Ω m² in the ab plane and 35.6 along c, with a harmonic mean of 19.6.", "The mean plasma frequency is 1.71 eV for the majority spin and 1.66 eV for the minority spin, which add in squares. In these sums the two spins have 0.16 and 0.78 states per eV and atom, with root-mean-square velocities of 2.96 and 1.29 × 10⁵ m/s. With one relaxation time, the current's spin polarisation is 3%, in favour of the majority spin.", "The remaining notes are on the crystal's structure and ground state.", "The magnetic order is undecided, since the lowest states are too close to rank with confidence."]}, "run_times": {"this_property": ["r²SCAN single point with band energies, 12 runs (16 atoms, 1,568 k-points, spin-polarised): from 44 s to 2.2 min (both of those: bands at 160 k-points) on 16 vCPUs, summing to 18 min.", "BoltzTraP2, band interpolation and Boltzmann transport, 4 runs (16 atoms, 27 bands): from 4 s (56 irreducible k-points) to 10 s (670 irreducible k-points) on 4 vCPUs, summing to 27 s.", "Together these used 4.8 vCPU-hours."]}}